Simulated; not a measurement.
{"material": "amorphous Lu₀.₇Al₀.₃O₁.₅ on GaN", "family": "amorphous insulators on GaN and silicon carbide", "design": {"channel": "GaN", "host": "Lu", "guest": "Al", "share": 0.3, "nitrogen": 0}, "what": "one periodic stack of amorphous Lu₀.₇Al₀.₃O₁.₅ and GaN(0001), with two interfaces", "formula": "Al13Ga120Lu31H18N120O75", "method": "Quenched from the melt with the learned potential PET-MAD, and partly relaxed in r²SCAN with the channel's inner planes held. The barriers use this stack's line-up, HSE06 edges for the channel, and dielectric-dependent PBE0 edges for the vibrating glass. The channel is two mirrored halves, whose backs are capped with hydrogen and face each other across a gap.", "check_against_measurements": {"summary": "Barriers for holes were compared with 18 photoemission values from three groups, mostly of simple oxides on GaN. A change of insulator within one group's values was 0.63 eV off, against 1.03 eV for predicting no change, but among the metal oxides alone it was hardly better than predicting no change. Barriers for electrons failed the same check (1.6 eV off, no better than no change), and oxynitrides, the interface's own dipole and the other properties are unchecked.", "properties": {"barrier for holes": {"bar": "missed, with an error in a change of 0.63 eV, where 0.5 was allowed and predicting no change gives 1.03", "least_change_taken_as_resolved": "0.65 eV"}}, "failed": {"barrier for electrons": "an error in a change of 1.63 eV, against a bar of 0.50 and 1.60 for predicting no change"}}, "known_limit": "Against 12 measured cases on GaN and SiC, ten of this method's conduction edges were within about 0.8 eV, as often high as low. MgO's was about 3 eV too low, and that of an oxide of Al and Ti 1.5 eV too high. So a change in the barrier for electrons between insulators was no better than predicting none.", "caveats": ["By our own rule, a cell is partly crystallised if its cations' strongest Bragg peak is over half a perfect crystal's. Glassy ones have 0.15 to 0.4 of it, and some lie between.", "The hybrid's gaps of these glasses can miss those of real films by about 2 eV either way. Silica's is 9.9 eV against a measured 8.9 (Afanas'ev and Stesmans, 2000), and MgO's barriers on GaN are 2.3 eV for holes and 0.1 for electrons, against a measured 1.2 and 2.8 (Supardan and colleagues, 2019)."], "quench_ps": 13.8, "partly_crystallised": false, "strongest_bragg_peak_of_the_cations": 0.187, "barriers_ev": {"electrons": 1.551, "holes": 1.432}, "r2scan_gap_at_one_k_point_ev": 2.282, "largest_force_left_ev_angstrom": 0.218, "structure_from_learned_potential": {"lattice_angstrom": [[9.567, 5.524, 0.0], [-9.567, 5.524, 0.0], [0.0, 0.0, 45.613]], "sites_fractional": [["Ga", 0.0001, 0.5046, 0.616], ["Ga", 0.1658, 0.8363, 0.6137], ["Ga", 0.9931, 0.9995, 0.615], ["Ga", 0.1594, 0.3311, 0.6169], ["Ga", 0.3329, 0.673, 0.6156], ["Ga", 0.3304, 0.1671, 0.6158], ["Ga", 0.4961, 0.4953, 0.6138], ["Ga", 0.6664, 0.8427, 0.612], ["Ga", 0.5037, 0.0054, 0.6138], ["Ga", 0.6652, 0.3339, 0.6167], ["Ga", 0.8352, 0.6661, 0.6112], ["Ga", 0.83, 0.1698, 0.6162], ["N", 0.1659, 0.6682, 0.6006], ["N", 0.3346, 0.0039, 0.601], ["N", 0.1632, 0.1674, 0.6018], ["N", 0.329, 0.5, 0.6028], ["N", 0.4975, 0.8359, 0.5999], ["N", 0.4988, 0.3317, 0.601], ["N", 0.6631, 0.6683, 0.6014], ["N", 0.8331, 0.0076, 0.5997], ["N", 0.6683, 0.1717, 0.6006], ["N", 0.8307, 0.4959, 0.6004], ["N", 0.9995, 0.8377, 0.6], ["N", 0.9972, 0.3351, 0.6022], ["Ga", 0.1664, 0.6664, 0.5582], ["Ga", 0.3337, 0.0009, 0.5582], ["Ga", 0.1665, 0.1671, 0.5587], ["Ga", 0.3321, 0.4998, 0.5589], ["Ga", 0.499, 0.8334, 0.5576], ["Ga", 0.5002, 0.3324, 0.5583], ["Ga", 0.6658, 0.6667, 0.5579], ["Ga", 0.8341, 0.0019, 0.5576], ["Ga", 0.6676, 0.1677, 0.5582], ["Ga", 0.8329, 0.498, 0.558], ["Ga", 0.0007, 0.8348, 0.5575], ["Ga", 0.9996, 0.3334, 0.5589], ["N", 0.0, 0.5, 0.5442], ["N", 0.1667, 0.8333, 0.5442], ["N", 0.0, 0.0, 0.5442], ["N", 0.1667, 0.3333, 0.5442], ["N", 0.3333, 0.6667, 0.5442], ["N", 0.3333, 0.1667, 0.5442], ["N", 0.5, 0.5, 0.5442], ["N", 0.6667, 0.8333, 0.5442], ["N", 0.5, 0.0, 0.5442], ["N", 0.6667, 0.3333, 0.5442], ["N", 0.8333, 0.6667, 0.5442], ["N", 0.8333, 0.1667, 0.5442], ["Ga", 0.0, 0.5, 0.5012], ["Ga", 0.1667, 0.8333, 0.5012], ["Ga", 0.0, 0.0, 0.5012], ["Ga", 0.1667, 0.3333, 0.5012], ["Ga", 0.3333, 0.6667, 0.5012], ["Ga", 0.3333, 0.1667, 0.5012], ["Ga", 0.5, 0.5, 0.5012], ["Ga", 0.6667, 0.8333, 0.5012], ["Ga", 0.5, 0.0, 0.5012], ["Ga", 0.6667, 0.3333, 0.5012], ["Ga", 0.8333, 0.6667, 0.5012], ["Ga", 0.8333, 0.1667, 0.5012], ["N", 0.1667, 0.6667, 0.4872], ["N", 0.3333, 1.0, 0.4872], ["N", 0.1667, 0.1667, 0.4872], ["N", 0.3333, 0.5, 0.4872], ["N", 0.5, 0.8333, 0.4872], ["N", 0.5, 0.3333, 0.4872], ["N", 0.6667, 0.6667, 0.4872], ["N", 0.8333, 1.0, 0.4872], ["N", 0.6667, 0.1667, 0.4872], ["N", 0.8333, 0.5, 0.4872], ["N", 0.0, 0.8333, 0.4872], ["N", 1.0, 0.3333, 0.4872], ["Ga", 0.1667, 0.6667, 0.4443], ["Ga", 0.3333, 1.0, 0.4443], ["Ga", 0.1667, 0.1667, 0.4443], ["Ga", 0.3333, 0.5, 0.4443], ["Ga", 0.5, 0.8333, 0.4443], ["Ga", 0.5, 0.3333, 0.4443], ["Ga", 0.6667, 0.6667, 0.4443], ["Ga", 0.8333, 1.0, 0.4443], ["Ga", 0.6667, 0.1667, 0.4443], ["Ga", 0.8333, 0.5, 0.4443], ["Ga", 0.0, 0.8333, 0.4443], ["Ga", 1.0, 0.3333, 0.4443], ["N", 0.0, 0.5, 0.4303], ["N", 0.1667, 0.8333, 0.4303], ["N", 0.0, 0.0, 0.4303], ["N", 0.1667, 0.3333, 0.4303], ["N", 0.3333, 0.6667, 0.4303], ["N", 0.3333, 0.1667, 0.4303], ["N", 0.5, 0.5, 0.4303], ["N", 0.6667, 0.8333, 0.4303], ["N", 0.5, 0.0, 0.4303], ["N", 0.6667, 0.3333, 0.4303], ["N", 0.8333, 0.6667, 0.4303], ["N", 0.8333, 0.1667, 0.4303], ["Ga", 0.0, 0.5, 0.3874], ["Ga", 0.1667, 0.8333, 0.3874], ["Ga", 0.0, 0.0, 0.3874], ["Ga", 0.1667, 0.3333, 0.3874], ["Ga", 0.3333, 0.6667, 0.3874], ["Ga", 0.3333, 0.1667, 0.3874], ["Ga", 0.5, 0.5, 0.3874], ["Ga", 0.6667, 0.8333, 0.3874], ["Ga", 0.5, 0.0, 0.3874], ["Ga", 0.6667, 0.3333, 0.3874], ["Ga", 0.8333, 0.6667, 0.3874], ["Ga", 0.8333, 0.1667, 0.3874], ["N", 0.1667, 0.6667, 0.3733], ["N", 0.3333, 1.0, 0.3733], ["N", 0.1667, 0.1667, 0.3733], ["N", 0.3333, 0.5, 0.3733], ["N", 0.5, 0.8333, 0.3733], ["N", 0.5, 0.3333, 0.3733], ["N", 0.6667, 0.6667, 0.3733], ["N", 0.8333, 1.0, 0.3733], ["N", 0.6667, 0.1667, 0.3733], ["N", 0.8333, 0.5, 0.3733], ["N", 0.0, 0.8333, 0.3733], ["N", 1.0, 0.3333, 0.3733], ["H", 0.3333, 1.0, 0.351], ["H", 0.1667, 0.1667, 0.351], ["H", 0.3333, 0.5, 0.351], ["H", 0.5, 0.8333, 0.351], ["H", 0.6667, 0.6667, 0.351], ["H", 0.6667, 0.1667, 0.351], ["H", 0.8333, 0.5, 0.351], ["H", 0.0, 0.8333, 0.351], ["H", 1.0, 0.3333, 0.351], ["Ga", 0.0051, 0.5017, 0.9979], ["Ga", 0.1693, 0.8377, 0.9988], ["Ga", 0.0058, 0.004, 0.0027], ["Ga", 0.1709, 0.3353, 0.0025], ["Ga", 0.3295, 0.6657, 0.0041], ["Ga", 0.3388, 0.1699, 0.0018], ["Ga", 0.4945, 0.501, 0.9997], ["Ga", 0.6735, 0.8385, 0.9962], ["Ga", 0.502, 0.9994, 0.9987], ["Ga", 0.6641, 0.3306, 0.9979], ["Ga", 0.8334, 0.667, 0.0074], ["Ga", 0.8353, 0.1686, 0.001], ["N", 0.1609, 0.6697, 0.0149], ["N", 0.3367, 0.0004, 0.0143], ["N", 0.1715, 0.1686, 0.0158], ["N", 0.3353, 0.502, 0.0167], ["N", 0.5057, 0.8335, 0.0131], ["N", 0.5055, 0.3402, 0.014], ["N", 0.666, 0.6691, 0.0125], ["N", 0.8348, 0.0001, 0.0144], ["N", 0.6669, 0.1678, 0.0133], ["N", 0.8333, 0.4984, 0.0126], ["N", 0.0014, 0.8336, 0.0145], ["N", 0.0013, 0.336, 0.0144], ["Ga", 0.1648, 0.6669, 0.0572], ["Ga", 0.3341, 0.9997, 0.0568], ["Ga", 0.1679, 0.1675, 0.0579], ["Ga", 0.3337, 0.4999, 0.0583], ["Ga", 0.5019, 0.8343, 0.0564], ["Ga", 0.5012, 0.3345, 0.0568], ["Ga", 0.6643, 0.6674, 0.057], ["Ga", 0.8327, 0.9996, 0.0569], ["Ga", 0.6662, 0.1665, 0.0565], ["Ga", 0.8334, 0.4973, 0.057], ["Ga", 0.0024, 0.8348, 0.058], ["Ga", 0.0002, 0.3339, 0.057], ["N", 0.0, 0.5, 0.071], ["N", 0.1667, 0.8333, 0.071], ["N", 0.0, 0.0, 0.071], ["N", 0.1667, 0.3333, 0.071], ["N", 0.3333, 0.6667, 0.071], ["N", 0.3333, 0.1667, 0.071], ["N", 0.5, 0.5, 0.071], ["N", 0.6667, 0.8333, 0.071], ["N", 0.5, 0.0, 0.071], ["N", 0.6667, 0.3333, 0.071], ["N", 0.8333, 0.6667, 0.071], ["N", 0.8333, 0.1667, 0.071], ["Ga", 0.0, 0.5, 0.1139], ["Ga", 0.1667, 0.8333, 0.1139], ["Ga", 0.0, 0.0, 0.1139], ["Ga", 0.1667, 0.3333, 0.1139], ["Ga", 0.3333, 0.6667, 0.1139], ["Ga", 0.3333, 0.1667, 0.1139], ["Ga", 0.5, 0.5, 0.1139], ["Ga", 0.6667, 0.8333, 0.1139], ["Ga", 0.5, 0.0, 0.1139], ["Ga", 0.6667, 0.3333, 0.1139], ["Ga", 0.8333, 0.6667, 0.1139], ["Ga", 0.8333, 0.1667, 0.1139], ["N", 0.1667, 0.6667, 0.1279], ["N", 0.3333, 1.0, 0.1279], ["N", 0.1667, 0.1667, 0.1279], ["N", 0.3333, 0.5, 0.1279], ["N", 0.5, 0.8333, 0.1279], ["N", 0.5, 0.3333, 0.1279], ["N", 0.6667, 0.6667, 0.1279], ["N", 0.8333, 1.0, 0.1279], ["N", 0.6667, 0.1667, 0.1279], ["N", 0.8333, 0.5, 0.1279], ["N", 0.0, 0.8333, 0.1279], ["N", 1.0, 0.3333, 0.1279], ["Ga", 0.1667, 0.6667, 0.1708], ["Ga", 0.3333, 1.0, 0.1708], ["Ga", 0.1667, 0.1667, 0.1708], ["Ga", 0.3333, 0.5, 0.1708], ["Ga", 0.5, 0.8333, 0.1708], ["Ga", 0.5, 0.3333, 0.1708], ["Ga", 0.6667, 0.6667, 0.1708], ["Ga", 0.8333, 1.0, 0.1708], ["Ga", 0.6667, 0.1667, 0.1708], ["Ga", 0.8333, 0.5, 0.1708], ["Ga", 0.0, 0.8333, 0.1708], ["Ga", 1.0, 0.3333, 0.1708], ["N", 0.0, 0.5, 0.1849], ["N", 0.1667, 0.8333, 0.1849], ["N", 0.0, 0.0, 0.1849], ["N", 0.1667, 0.3333, 0.1849], ["N", 0.3333, 0.6667, 0.1849], ["N", 0.3333, 0.1667, 0.1849], ["N", 0.5, 0.5, 0.1849], ["N", 0.6667, 0.8333, 0.1849], ["N", 0.5, 0.0, 0.1849], ["N", 0.6667, 0.3333, 0.1849], ["N", 0.8333, 0.6667, 0.1849], ["N", 0.8333, 0.1667, 0.1849], ["Ga", 0.0, 0.5, 0.2278], ["Ga", 0.1667, 0.8333, 0.2278], ["Ga", 0.0, 0.0, 0.2278], ["Ga", 0.1667, 0.3333, 0.2278], ["Ga", 0.3333, 0.6667, 0.2278], ["Ga", 0.3333, 0.1667, 0.2278], ["Ga", 0.5, 0.5, 0.2278], ["Ga", 0.6667, 0.8333, 0.2278], ["Ga", 0.5, 0.0, 0.2278], ["Ga", 0.6667, 0.3333, 0.2278], ["Ga", 0.8333, 0.6667, 0.2278], ["Ga", 0.8333, 0.1667, 0.2278], ["N", 0.1667, 0.6667, 0.2418], ["N", 0.3333, 1.0, 0.2418], ["N", 0.1667, 0.1667, 0.2418], ["N", 0.3333, 0.5, 0.2418], ["N", 0.5, 0.8333, 0.2418], ["N", 0.5, 0.3333, 0.2418], ["N", 0.6667, 0.6667, 0.2418], ["N", 0.8333, 1.0, 0.2418], ["N", 0.6667, 0.1667, 0.2418], ["N", 0.8333, 0.5, 0.2418], ["N", 0.0, 0.8333, 0.2418], ["N", 1.0, 0.3333, 0.2418], ["H", 0.3333, 1.0, 0.2642], ["H", 0.1667, 0.1667, 0.2642], ["H", 0.3333, 0.5, 0.2642], ["H", 0.5, 0.8333, 0.2642], ["H", 0.6667, 0.6667, 0.2642], ["H", 0.6667, 0.1667, 0.2642], ["H", 0.8333, 0.5, 0.2642], ["H", 0.0, 0.8333, 0.2642], ["H", 1.0, 0.3333, 0.2642], ["Al", 0.5374, 0.794, 0.7205], ["O", 0.0256, 0.1319, 0.8472], ["Lu", 0.6395, 0.7647, 0.9107], ["Lu", 0.1491, 0.5159, 0.8062], ["O", 0.8023, 0.9134, 0.8222], ["O", 0.94, 0.0864, 0.7045], ["Al", 0.8165, 0.0102, 0.6736], ["Al", 0.7816, 0.6244, 0.8827], ["Lu", 0.3469, 0.8499, 0.8089], ["O", 0.7863, 0.2267, 0.775], ["O", 0.0038, 0.5642, 0.7752], ["O", 0.4509, 0.1779, 0.7644], ["O", 0.5261, 0.0136, 0.6539], ["O", 0.6172, 0.4604, 0.7285], ["Lu", 0.4849, 0.3112, 0.685], ["O", 0.0191, 0.0123, 0.9625], ["Lu", 0.5425, 0.4409, 0.8214], ["O", 0.139, 0.6926, 0.8233], ["O", 0.9924, 0.3188, 0.7376], ["O", 0.1793, 0.8624, 0.9586], ["O", 0.6975, 0.5227, 0.852], ["O", 0.6442, 0.3061, 0.6573], ["O", 0.1454, 0.3308, 0.6585], ["O", 0.676, 0.9795, 0.8971], ["O", 0.2165, 0.4536, 0.9127], ["O", 0.1787, 0.4454, 0.8478], ["Lu", 0.3085, 0.6048, 0.8799], ["O", 0.8123, 0.745, 0.7056], ["Lu", 0.3194, 0.8047, 0.9377], ["O", 0.1672, 0.8352, 0.6535], ["O", 0.9683, 0.0074, 0.6549], ["Lu", 0.7498, 0.3569, 0.863], ["O", 0.4337, 0.6905, 0.9227], ["Lu", 0.0271, 0.3264, 0.9348], ["O", 0.3131, 0.3336, 0.7073], ["Lu", 0.6094, 0.1118, 0.9225], ["Lu", 0.826, 0.4631, 0.9284], ["O", 0.5022, 0.4868, 0.6552], ["Al", 0.5217, 0.3612, 0.7598], ["O", 0.845, 0.1543, 0.9608], ["Lu", 0.3113, 0.0036, 0.7359], ["O", 0.677, 0.9473, 0.7056], ["O", 0.2792, 0.6341, 0.966], ["Al", 0.6386, 0.1604, 0.6771], ["O", 0.89, 0.5512, 0.8869], ["Al", 0.1745, 0.2927, 0.8353], ["O", 0.5033, 0.981, 0.9587], ["O", 0.2043, 0.8445, 0.7734], ["O", 0.5644, 0.9749, 0.8021], ["Al", 0.0501, 0.7224, 0.7946], ["O", 0.4688, 0.5081, 0.9594], ["O", 0.6901, 0.8636, 0.6522], ["Al", 0.7882, 0.7788, 0.7962], ["Al", 0.6722, 0.6478, 0.7328], ["Al", 0.8782, 0.0229, 0.9471], ["O", 0.2036, 0.963, 0.8608], ["Lu", 0.3331, 0.511, 0.6779], ["O", 0.1946, 0.5066, 0.7091], ["Lu", 0.9459, 0.9245, 0.734], ["O", 0.6538, 0.3231, 0.9568], ["O", 0.8815, 0.0172, 0.7658], ["O", 0.5946, 0.2805, 0.8982], ["O", 0.3143, 0.229, 0.9072], ["O", 0.1588, 0.0565, 0.7254], ["Al", 0.3247, 0.5264, 0.9449], ["Lu", 0.9932, 0.6849, 0.6798], ["Lu", 0.9796, 0.3711, 0.6891], ["O", 0.8091, 0.729, 0.7606], ["O", 0.5278, 0.6762, 0.8697], ["Lu", 0.1699, 0.6518, 0.7363], ["O", 0.978, 0.4769, 0.9577], ["Lu", 0.8647, 0.1343, 0.8784], ["O", 0.8383, 0.2864, 0.9049], ["O", 0.9472, 0.7875, 0.8101], ["O", 0.5527, 0.247, 0.837], ["Lu", 0.8856, 0.132, 0.8047], ["O", 0.6084, 0.6591, 0.8063], ["O", 0.1676, 0.814, 0.7101], ["O", 0.4064, 0.8615, 0.8534], ["O", 0.6633, 0.4065, 0.7846], ["O", 0.8338, 0.653, 0.6508], ["O", 0.961, 0.5379, 0.7143], ["Lu", 0.8056, 0.1192, 0.7362], ["O", 0.3355, 0.3015, 0.8401], ["Lu", 0.6035, 0.1822, 0.7976], ["O", 0.9714, 0.1156, 0.9154], ["Lu", 0.8286, 0.4146, 0.7489], ["O", 0.7553, 0.251, 0.7082], ["Lu", 0.5797, 0.8171, 0.8356], ["O", 0.8455, 0.8059, 0.8811], ["O", 0.4245, 0.4358, 0.7745], ["Lu", 0.1465, 0.1489, 0.6819], ["Lu", 0.1991, 0.3613, 0.745], ["O", 0.726, 0.8608, 0.9558], ["O", 0.4658, 0.1084, 0.7001], ["O", 0.6873, 0.5718, 0.9168], ["O", 0.5735, 0.7275, 0.753], ["Al", 0.4535, 0.6156, 0.7803], ["Lu", 0.1972, 0.051, 0.9355], ["O", 0.1892, 0.3551, 0.9632], ["Lu", 0.3869, 0.1766, 0.8704], ["O", 0.8107, 0.1619, 0.6587], ["Lu", 0.6803, 0.685, 0.6678], ["O", 0.2723, 0.5588, 0.7653], ["O", 0.3559, 0.1842, 0.9622], ["O", 0.8082, 0.2177, 0.8399], ["O", 0.3924, 0.8154, 0.7229], ["O", 0.2149, 0.7221, 0.8968], ["O", 0.3193, 0.1773, 0.6561], ["O", 0.3481, 0.6919, 0.6562], ["O", 0.382, 0.0015, 0.9053], ["O", 0.5345, 0.6464, 0.7032], ["Al", 0.287, 0.8751, 0.8767], ["O", 0.1075, 0.2964, 0.7984], ["Lu", 0.3465, 0.8692, 0.6777], ["Lu", 0.4952, 0.3591, 0.9328], ["Lu", 0.9925, 0.9202, 0.8487], ["O", 0.3864, 0.679, 0.8101], ["O", 0.0016, 0.5166, 0.6562]]}, "structure_after_r2scan": {"lattice_angstrom": [[9.567, 5.524, 0.0], [-9.567, 5.524, 0.0], [0.0, 0.0, 45.613]], "sites_fractional": [["Ga", 0.9997, 0.4999, 0.6154], ["Ga", 0.1652, 0.8317, 0.6146], ["Ga", 0.9966, 0.0004, 0.6143], ["Ga", 0.1609, 0.328, 0.6173], ["Ga", 0.3334, 0.6696, 0.6158], ["Ga", 0.3275, 0.1614, 0.6171], ["Ga", 0.4965, 0.49, 0.6135], ["Ga", 0.6666, 0.8357, 0.6118], ["Ga", 0.5051, 0.002, 0.6142], ["Ga", 0.6667, 0.3282, 0.6176], ["Ga", 0.8379, 0.6639, 0.6098], ["Ga", 0.8314, 0.1641, 0.6167], ["N", 0.1662, 0.665, 0.6006], ["N", 0.3346, 0.9997, 0.6017], ["N", 0.1664, 0.1672, 0.6013], ["N", 0.3303, 0.4973, 0.6027], ["N", 0.4986, 0.8325, 0.6001], ["N", 0.4988, 0.325, 0.6017], ["N", 0.6636, 0.6628, 0.6008], ["N", 0.8319, 0.0025, 0.5996], ["N", 0.6703, 0.1677, 0.601], ["N", 0.8301, 0.4911, 0.6001], ["N", 0.0025, 0.8374, 0.5998], ["N", 0.9976, 0.3301, 0.6023], ["Ga", 0.1665, 0.6664, 0.5583], ["Ga", 0.3336, 0.0006, 0.5588], ["Ga", 0.1673, 0.1675, 0.5587], ["Ga", 0.332, 0.4995, 0.5591], ["Ga", 0.499, 0.8332, 0.5578], ["Ga", 0.5002, 0.3311, 0.5588], ["Ga", 0.6656, 0.666, 0.5577], ["Ga", 0.8338, 0.0016, 0.5576], ["Ga", 0.668, 0.1675, 0.5585], ["Ga", 0.8325, 0.4968, 0.5579], ["Ga", 0.0016, 0.8353, 0.5575], ["Ga", 0.9995, 0.3324, 0.5591], ["N", 0.0, 0.5, 0.5442], ["N", 0.1667, 0.8333, 0.5442], ["N", 0.0, 0.0, 0.5442], ["N", 0.1667, 0.3333, 0.5442], ["N", 0.3333, 0.6667, 0.5442], ["N", 0.3333, 0.1667, 0.5442], ["N", 0.5, 0.5, 0.5442], ["N", 0.6667, 0.8333, 0.5442], ["N", 0.5, 0.0, 0.5442], ["N", 0.6667, 0.3333, 0.5442], ["N", 0.8333, 0.6667, 0.5442], ["N", 0.8333, 0.1667, 0.5442], ["Ga", 0.0, 0.5, 0.5012], ["Ga", 0.1667, 0.8333, 0.5012], ["Ga", 0.0, 0.0, 0.5012], ["Ga", 0.1667, 0.3333, 0.5012], ["Ga", 0.3333, 0.6667, 0.5012], ["Ga", 0.3333, 0.1667, 0.5012], ["Ga", 0.5, 0.5, 0.5012], ["Ga", 0.6667, 0.8333, 0.5012], ["Ga", 0.5, 0.0, 0.5012], ["Ga", 0.6667, 0.3333, 0.5012], ["Ga", 0.8333, 0.6667, 0.5012], ["Ga", 0.8333, 0.1667, 0.5012], ["N", 0.1667, 0.6667, 0.4872], ["N", 0.3333, 1.0, 0.4872], ["N", 0.1667, 0.1667, 0.4872], ["N", 0.3333, 0.5, 0.4872], ["N", 0.5, 0.8333, 0.4872], ["N", 0.5, 0.3333, 0.4872], ["N", 0.6667, 0.6667, 0.4872], ["N", 0.8333, 1.0, 0.4872], ["N", 0.6667, 0.1667, 0.4872], ["N", 0.8333, 0.5, 0.4872], ["N", 0.0, 0.8333, 0.4872], ["N", 1.0, 0.3333, 0.4872], ["Ga", 0.1667, 0.6667, 0.4443], ["Ga", 0.3333, 1.0, 0.4443], ["Ga", 0.1667, 0.1667, 0.4443], ["Ga", 0.3333, 0.5, 0.4443], ["Ga", 0.5, 0.8333, 0.4443], ["Ga", 0.5, 0.3333, 0.4443], ["Ga", 0.6667, 0.6667, 0.4443], ["Ga", 0.8333, 1.0, 0.4443], ["Ga", 0.6667, 0.1667, 0.4443], ["Ga", 0.8333, 0.5, 0.4443], ["Ga", 0.0, 0.8333, 0.4443], ["Ga", 1.0, 0.3333, 0.4443], ["N", 0.0, 0.5, 0.4303], ["N", 0.1667, 0.8333, 0.4303], ["N", 0.0, 0.0, 0.4303], ["N", 0.1667, 0.3333, 0.4303], ["N", 0.3333, 0.6667, 0.4303], ["N", 0.3333, 0.1667, 0.4303], ["N", 0.5, 0.5, 0.4303], ["N", 0.6667, 0.8333, 0.4303], ["N", 0.5, 0.0, 0.4303], ["N", 0.6667, 0.3333, 0.4303], ["N", 0.8333, 0.6667, 0.4303], ["N", 0.8333, 0.1667, 0.4303], ["Ga", 0.0, 0.5, 0.3874], ["Ga", 0.1667, 0.8333, 0.3874], ["Ga", 0.0, 0.0, 0.3874], ["Ga", 0.1667, 0.3333, 0.3874], ["Ga", 0.3333, 0.6667, 0.3874], ["Ga", 0.3333, 0.1667, 0.3874], ["Ga", 0.5, 0.5, 0.3874], ["Ga", 0.6667, 0.8333, 0.3874], ["Ga", 0.5, 0.0, 0.3874], ["Ga", 0.6667, 0.3333, 0.3874], ["Ga", 0.8333, 0.6667, 0.3874], ["Ga", 0.8333, 0.1667, 0.3874], ["N", 0.1667, 0.6667, 0.3733], ["N", 0.3333, 1.0, 0.3733], ["N", 0.1667, 0.1667, 0.3733], ["N", 0.3333, 0.5, 0.3733], ["N", 0.5, 0.8333, 0.3733], ["N", 0.5, 0.3333, 0.3733], ["N", 0.6667, 0.6667, 0.3733], ["N", 0.8333, 1.0, 0.3733], ["N", 0.6667, 0.1667, 0.3733], ["N", 0.8333, 0.5, 0.3733], ["N", 0.0, 0.8333, 0.3733], ["N", 1.0, 0.3333, 0.3733], ["H", 0.3333, 1.0, 0.351], ["H", 0.1667, 0.1667, 0.351], ["H", 0.3333, 0.5, 0.351], ["H", 0.5, 0.8333, 0.351], ["H", 0.6667, 0.6667, 0.351], ["H", 0.6667, 0.1667, 0.351], ["H", 0.8333, 0.5, 0.351], ["H", 0.0, 0.8333, 0.351], ["H", 1.0, 0.3333, 0.351], ["Ga", 0.0036, 0.5009, 0.9977], ["Ga", 0.1686, 0.8406, 0.9976], ["Ga", 0.0001, 0.0035, 0.0026], ["Ga", 0.1699, 0.3352, 0.002], ["Ga", 0.3282, 0.6662, 0.0036], ["Ga", 0.3356, 0.1696, 0.0011], ["Ga", 0.4939, 0.5013, 0.9987], ["Ga", 0.6715, 0.8373, 0.9967], ["Ga", 0.502, 0.0005, 0.9985], ["Ga", 0.6626, 0.3314, 0.9987], ["Ga", 0.8332, 0.6681, 0.0071], ["Ga", 0.8334, 0.168, 0.9997], ["N", 0.16, 0.6712, 0.0143], ["N", 0.3361, 0.0016, 0.0139], ["N", 0.1683, 0.1675, 0.0155], ["N", 0.335, 0.5027, 0.0162], ["N", 0.5039, 0.8337, 0.0131], ["N", 0.5022, 0.3397, 0.0139], ["N", 0.6648, 0.668, 0.0127], ["N", 0.8311, 0.0008, 0.0145], ["N", 0.6669, 0.1683, 0.0134], ["N", 0.8329, 0.4993, 0.0128], ["N", 0.0011, 0.835, 0.0143], ["N", 0.9996, 0.3345, 0.014], ["Ga", 0.1646, 0.6673, 0.0567], ["Ga", 0.3341, 0.9999, 0.0564], ["Ga", 0.1676, 0.1675, 0.0576], ["Ga", 0.3337, 0.5, 0.0578], ["Ga", 0.5015, 0.8343, 0.0562], ["Ga", 0.5004, 0.3345, 0.0565], ["Ga", 0.6639, 0.667, 0.0569], ["Ga", 0.8323, 0.0001, 0.0568], ["Ga", 0.6664, 0.1664, 0.0563], ["Ga", 0.8335, 0.4977, 0.0568], ["Ga", 0.0027, 0.8351, 0.0576], ["Ga", 0.9998, 0.3334, 0.0566], ["N", 0.0, 0.5, 0.071], ["N", 0.1667, 0.8333, 0.071], ["N", 0.0, 0.0, 0.071], ["N", 0.1667, 0.3333, 0.071], ["N", 0.3333, 0.6667, 0.071], ["N", 0.3333, 0.1667, 0.071], ["N", 0.5, 0.5, 0.071], ["N", 0.6667, 0.8333, 0.071], ["N", 0.5, 0.0, 0.071], ["N", 0.6667, 0.3333, 0.071], ["N", 0.8333, 0.6667, 0.071], ["N", 0.8333, 0.1667, 0.071], ["Ga", 0.0, 0.5, 0.1139], ["Ga", 0.1667, 0.8333, 0.1139], ["Ga", 0.0, 0.0, 0.1139], ["Ga", 0.1667, 0.3333, 0.1139], ["Ga", 0.3333, 0.6667, 0.1139], ["Ga", 0.3333, 0.1667, 0.1139], ["Ga", 0.5, 0.5, 0.1139], ["Ga", 0.6667, 0.8333, 0.1139], ["Ga", 0.5, 0.0, 0.1139], ["Ga", 0.6667, 0.3333, 0.1139], ["Ga", 0.8333, 0.6667, 0.1139], ["Ga", 0.8333, 0.1667, 0.1139], ["N", 0.1667, 0.6667, 0.1279], ["N", 0.3333, 1.0, 0.1279], ["N", 0.1667, 0.1667, 0.1279], ["N", 0.3333, 0.5, 0.1279], ["N", 0.5, 0.8333, 0.1279], ["N", 0.5, 0.3333, 0.1279], ["N", 0.6667, 0.6667, 0.1279], ["N", 0.8333, 1.0, 0.1279], ["N", 0.6667, 0.1667, 0.1279], ["N", 0.8333, 0.5, 0.1279], ["N", 0.0, 0.8333, 0.1279], ["N", 1.0, 0.3333, 0.1279], ["Ga", 0.1667, 0.6667, 0.1708], ["Ga", 0.3333, 1.0, 0.1708], ["Ga", 0.1667, 0.1667, 0.1708], ["Ga", 0.3333, 0.5, 0.1708], ["Ga", 0.5, 0.8333, 0.1708], ["Ga", 0.5, 0.3333, 0.1708], ["Ga", 0.6667, 0.6667, 0.1708], ["Ga", 0.8333, 1.0, 0.1708], ["Ga", 0.6667, 0.1667, 0.1708], ["Ga", 0.8333, 0.5, 0.1708], ["Ga", 0.0, 0.8333, 0.1708], ["Ga", 1.0, 0.3333, 0.1708], ["N", 0.0, 0.5, 0.1849], ["N", 0.1667, 0.8333, 0.1849], ["N", 0.0, 0.0, 0.1849], ["N", 0.1667, 0.3333, 0.1849], ["N", 0.3333, 0.6667, 0.1849], ["N", 0.3333, 0.1667, 0.1849], ["N", 0.5, 0.5, 0.1849], ["N", 0.6667, 0.8333, 0.1849], ["N", 0.5, 0.0, 0.1849], ["N", 0.6667, 0.3333, 0.1849], ["N", 0.8333, 0.6667, 0.1849], ["N", 0.8333, 0.1667, 0.1849], ["Ga", 0.0, 0.5, 0.2278], ["Ga", 0.1667, 0.8333, 0.2278], ["Ga", 0.0, 0.0, 0.2278], ["Ga", 0.1667, 0.3333, 0.2278], ["Ga", 0.3333, 0.6667, 0.2278], ["Ga", 0.3333, 0.1667, 0.2278], ["Ga", 0.5, 0.5, 0.2278], ["Ga", 0.6667, 0.8333, 0.2278], ["Ga", 0.5, 0.0, 0.2278], ["Ga", 0.6667, 0.3333, 0.2278], ["Ga", 0.8333, 0.6667, 0.2278], ["Ga", 0.8333, 0.1667, 0.2278], ["N", 0.1667, 0.6667, 0.2418], ["N", 0.3333, 1.0, 0.2418], ["N", 0.1667, 0.1667, 0.2418], ["N", 0.3333, 0.5, 0.2418], ["N", 0.5, 0.8333, 0.2418], ["N", 0.5, 0.3333, 0.2418], ["N", 0.6667, 0.6667, 0.2418], ["N", 0.8333, 1.0, 0.2418], ["N", 0.6667, 0.1667, 0.2418], ["N", 0.8333, 0.5, 0.2418], ["N", 0.0, 0.8333, 0.2418], ["N", 1.0, 0.3333, 0.2418], ["H", 0.3333, 1.0, 0.2642], ["H", 0.1667, 0.1667, 0.2642], ["H", 0.3333, 0.5, 0.2642], ["H", 0.5, 0.8333, 0.2642], ["H", 0.6667, 0.6667, 0.2642], ["H", 0.6667, 0.1667, 0.2642], ["H", 0.8333, 0.5, 0.2642], ["H", 0.0, 0.8333, 0.2642], ["H", 1.0, 0.3333, 0.2642], ["Al", 0.5405, 0.7911, 0.7198], ["O", 0.0518, 0.1302, 0.8466], ["Lu", 0.6393, 0.7444, 0.9125], ["Lu", 0.1637, 0.5104, 0.8054], ["O", 0.8189, 0.9142, 0.8251], ["O", 0.9093, 0.9849, 0.7044], ["Al", 0.8145, 0.9905, 0.6725], ["Al", 0.8059, 0.6277, 0.8826], ["Lu", 0.3545, 0.8471, 0.8102], ["O", 0.8197, 0.2202, 0.7723], ["O", 0.0093, 0.5517, 0.7743], ["O", 0.4664, 0.1651, 0.7669], ["O", 0.5289, 0.0066, 0.654], ["O", 0.6196, 0.437, 0.7286], ["Lu", 0.482, 0.2935, 0.6845], ["O", 0.0003, 0.0069, 0.9628], ["Lu", 0.5711, 0.4485, 0.8207], ["O", 0.1437, 0.6808, 0.823], ["O", 0.0292, 0.2375, 0.7214], ["O", 0.1794, 0.8715, 0.9574], ["O", 0.7269, 0.5277, 0.8514], ["O", 0.6498, 0.2939, 0.6585], ["O", 0.1517, 0.3318, 0.6586], ["O", 0.7124, 0.9753, 0.9036], ["O", 0.2216, 0.4549, 0.9121], ["O", 0.1991, 0.4408, 0.8466], ["Lu", 0.3198, 0.6079, 0.8786], ["O", 0.8162, 0.6977, 0.7049], ["Lu", 0.3217, 0.8105, 0.9369], ["O", 0.1662, 0.8238, 0.6545], ["O", 0.9772, 0.0251, 0.653], ["Lu", 0.7722, 0.3552, 0.8634], ["O", 0.4365, 0.6925, 0.922], ["Lu", 0.0313, 0.3285, 0.9334], ["O", 0.3296, 0.3352, 0.7065], ["Lu", 0.6258, 0.1065, 0.9224], ["Lu", 0.8197, 0.4554, 0.9285], ["O", 0.5036, 0.4767, 0.6547], ["Al", 0.529, 0.3455, 0.7609], ["O", 0.8358, 0.1507, 0.959], ["Lu", 0.3199, 0.0004, 0.7378], ["O", 0.6658, 0.9522, 0.7036], ["O", 0.2829, 0.6387, 0.9652], ["Al", 0.6469, 0.1462, 0.6795], ["O", 0.9058, 0.5463, 0.8886], ["Al", 0.1992, 0.2904, 0.834], ["O", 0.5046, 0.9852, 0.9586], ["O", 0.2149, 0.8326, 0.7735], ["O", 0.5729, 0.9683, 0.804], ["Al", 0.0569, 0.7109, 0.7939], ["O", 0.4731, 0.5097, 0.958], ["O", 0.6927, 0.8451, 0.6519], ["Al", 0.8074, 0.7991, 0.7914], ["Al", 0.674, 0.628, 0.7319], ["Al", 0.8628, 0.0164, 0.9438], ["O", 0.2379, 0.9628, 0.8551], ["Lu", 0.3388, 0.5091, 0.6784], ["O", 0.1984, 0.4979, 0.7101], ["Lu", 0.971, 0.8785, 0.7331], ["O", 0.6496, 0.3242, 0.9583], ["O", 0.879, 0.969, 0.7688], ["O", 0.6145, 0.2863, 0.8997], ["O", 0.3206, 0.2168, 0.9051], ["O", 0.1764, 0.0684, 0.73], ["Al", 0.3273, 0.5294, 0.9442], ["Lu", 0.9898, 0.6682, 0.6802], ["Lu", 0.9883, 0.3626, 0.6877], ["O", 0.8068, 0.7007, 0.7597], ["O", 0.5413, 0.6694, 0.8702], ["Lu", 0.1743, 0.6451, 0.7368], ["O", 0.9744, 0.4703, 0.9579], ["Lu", 0.8828, 0.1219, 0.8771], ["O", 0.8495, 0.2759, 0.9023], ["O", 0.9646, 0.7944, 0.8061], ["O", 0.5799, 0.2486, 0.8375], ["Lu", 0.9088, 0.1246, 0.8043], ["O", 0.6262, 0.6652, 0.8045], ["O", 0.1432, 0.8107, 0.7141], ["O", 0.4152, 0.8335, 0.8543], ["O", 0.6766, 0.3973, 0.7846], ["O", 0.847, 0.6553, 0.6489], ["O", 0.9695, 0.5199, 0.7147], ["Lu", 0.826, 0.0908, 0.7348], ["O", 0.3619, 0.303, 0.8387], ["Lu", 0.6378, 0.1798, 0.7992], ["O", 0.9935, 0.1189, 0.916], ["Lu", 0.8208, 0.4049, 0.7471], ["O", 0.771, 0.2397, 0.7106], ["Lu", 0.5919, 0.8053, 0.8344], ["O", 0.8829, 0.8098, 0.8811], ["O", 0.4414, 0.4333, 0.7739], ["Lu", 0.1354, 0.1467, 0.6863], ["Lu", 0.2216, 0.3505, 0.7441], ["O", 0.7203, 0.8527, 0.9568], ["O", 0.4716, 0.0985, 0.7011], ["O", 0.7003, 0.5729, 0.916], ["O", 0.581, 0.7289, 0.7523], ["Al", 0.4647, 0.613, 0.7793], ["Lu", 0.1756, 0.0589, 0.9348], ["O", 0.1911, 0.3581, 0.963], ["Lu", 0.4087, 0.1745, 0.869], ["O", 0.8148, 0.1502, 0.6598], ["Lu", 0.6856, 0.6673, 0.6677], ["O", 0.2802, 0.5486, 0.7646], ["O", 0.342, 0.1861, 0.9616], ["O", 0.8248, 0.2102, 0.8382], ["O", 0.388, 0.8041, 0.7212], ["O", 0.2196, 0.7247, 0.8964], ["O", 0.307, 0.1627, 0.6575], ["O", 0.35, 0.6885, 0.6562], ["O", 0.4183, 0.0006, 0.9014], ["O", 0.5451, 0.6435, 0.7033], ["Al", 0.3076, 0.8728, 0.8754], ["O", 0.126, 0.288, 0.797], ["Lu", 0.3497, 0.868, 0.6776], ["Lu", 0.4936, 0.3496, 0.9324], ["Lu", 0.0141, 0.9153, 0.846], ["O", 0.3962, 0.6742, 0.8088], ["O", 0.0, 0.5053, 0.6553]]}, "definitions": "The barrier for holes is the channel's valence edge less the insulator's, and that for electrons is the insulator's conduction edge less the channel's. By our own rule, the glass's valence edge passes over one filled level for every 20 anions, which in oxides usually puts it 0.2 to 0.7 eV under the highest, and with nitrogen can put it further. Its conduction edge passes over up to as many empty levels that are spread over fewer than ten atoms.", "run_times": ["r²SCAN and HSE06 on the channel's crystal (4 atoms): 11 s on 16 vCPUs (Intel Xeon).", "melt, quench and vibrations of the glass with PET-MAD, 6 runs (100 atoms): 756 to 827 s each on 4 vCPUs (Intel Xeon).", "r²SCAN relaxation of the glass in the DFT code, 6 runs (100 atoms): 204 to 992 s each on 16 vCPUs (AMD EPYC, Intel Xeon).", "levels of the glass in the DFT code, once with HSE06 and twice with dielectric-dependent PBE0, 6 runs (100 atoms): 397 to 577 s each on 16 vCPUs (AMD EPYC).", "melt and quench of the insulator on the channel with PET-MAD, 10 runs (287 atoms): 1,180 to 1,779 s each on 16 vCPUs (AMD EPYC).", "r²SCAN relaxation of the stack in the DFT code, 10 runs (377 atoms): 473 to 991 s each on 16 vCPUs (Intel Xeon)."]}